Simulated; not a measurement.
{"reaction": "Sc(OEt)3 + NH3 → Sc(NH2)(OEt)2 + EtOH", "what": "Exchange of OEt in triethoxoscandium with NH3, in the gas", "ligands": {"OEt": "ethoxo", "NH2": "amido"}, "about": "Each species is calculated as one uncharged molecule in vacuum, in its lowest form found, whatever its form in a real solid, liquid or vapour. Molecules are chosen to fill series, and some have never been made.", "series": ["Exchange of OEt in M(OEt)3 with NH3, in the gas", "Exchange of X in ScX3 with NH3, in the gas"], "method": {"program": "The DFT code, in Gaussian basis sets, with all electrons and scalar relativity (X2C).", "structures": "Shapes, conformers and spins were searched with the learned potential OrbMol-v2. The lowest few of each spin were then relaxed in PBE0-D3(BJ), which also gave the harmonic vibrations. That used x2c-TZVPPall on C and H, and the energies' basis on other atoms.", "energies": "Single points on those structures, each with a search for lower electronic states, in x2c-TZVPPall (quadruple zeta from K on) with added diffuse functions, and with no counterpoise correction. Open shells are unrestricted, and so is a singlet where that lowers it. Each species has the spin that is lowest in ωB97M-V, which is the main method. ωB97M(2) is a double hybrid.", "CCSD(T)": "On restricted Hartree–Fock orbitals, in x2c-TZVPPall, plus MP2's change on going to x2c-QZVPPall with added diffuse functions. Hf to Hg instead have cc-pwCVTZ-PP and cc-pwCVQZ-PP, with core potentials. The valence is correlated, with any shells just under it, and the rest is frozen. It isn't extrapolated to a complete basis.", "thermal_terms": "An ideal gas at 1 bar, of rigid rotors with PBE0-D3(BJ)'s unscaled harmonic vibrations. The entropy of modes under about 100 cm⁻¹ is damped by Grimme's formula. Only one conformer counts, so entropies and free energies of floppy molecules are rough. All the methods share these terms, and the spin–orbit shift.", "charges_and_bond_orders": "Intrinsic charges and spin populations come from the DFT code's own form of intrinsic atomic orbitals, and bond orders are Wiberg–Mayer indices in similar orbitals.", "spin_orbit_coupling": "Only degenerate radicals' first-order lowering is counted, from their PBE0 orbitals, or for a free atom from the DFT code's built-in PBE atom."}, "check_against_measurements": "This reaction counts as unchecked, as the check had too few cases like it. On 30 measured exchange enthalpies (nearly all the mean, per ligand, of replacing all of a centre's halides, methyls or hydrides with HF or water), ωB97M-V is off by a mean of 5 kJ/mol (11%), and passes the marks that were set beforehand.", "check_of_the_search": "Of 139 random reactions that were searched again, with 2.5 times the effort and other random starts, 0 of 263 species and 2 of 32 saddles came out over 4 kJ/mol lower. The largest fall in a barrier was 41 kJ/mol (13%). The reaction enthalpies moved by a mean of 0.1 kJ/mol (0.04%). That leaves out 1 whose repeat hadn't ended.", "products_less_reactants": {"enthalpy_at_298_K_kJ_per_mol": {"ωB97M-V": 71.8, "PBE0-D3(BJ)": 72.2, "r²SCAN-D4": 75.3, "ωB97M(2)": 76.1, "CCSD(T)": 76.9}, "agreement": "The 5 values agree on its sign. They span 5 kJ/mol, or 7% of ωB97M-V's.", "its_parts_kJ_per_mol": {"ωB97M-V electronic energy": 73.7, "spin–orbit shift": 0.0, "PBE0-D3(BJ) zero-point energy": 1.4, "heating to 298 K": -3.3}, "PBE0-D3(BJ)_entropy_at_298_K_J_per_mol_K": -4, "ωB97M-V_Gibbs_energy_at_1_bar_kJ_per_mol": {"298 K": 73, "500 K": 71, "700 K": 69}, "D3(BJ)_dispersion's_part_of_PBE0's_value_kJ_per_mol": 0.7}, "barrier": {"path": "One step, in the reactant's spin, in which one molecule of the co-reactant binds to the centre, and passes a hydrogen to the leaving ligand's donor atom. No other mechanism was searched, and one may be faster. Any complex of the two reactants isn't calculated here. Where a Lewis acid meets a base such as NH3 or H2O, the barrier from their complex can be higher by 100 kJ/mol or more.", "search": "It's the lowest found in 48 tries with the learned potential OrbMol-v2, refined in PBE0-D3(BJ). Only the potential's own saddle, which lies close by, was followed downhill to both sides.", "check_against_measurements": "This kind of step is unchecked, as the check had no such case. A check on 9 measured activation energies (of β-hydride elimination from alkyls of B, Al and Ga, and of the decay of SiH4, Si2H6 and GeH4) missed its marks, as only 5 gave a saddle in PBE0. With ωB97M-V added for such saddles, 9 of the same cases give one, and ωB97M-V is off by a mean of 10 kJ/mol (6.3%), and most on Si2H6, whose saddle lies under its products. Its changes between like molecules are 83% off, and too few are clear for a verdict.", "notes": ["The saddle lies below the separate reactants, which first bind to each other.", "In enthalpy the saddle lies below the separate products, so parting those takes more than this barrier."], "from_the_separate_reactants_to_the_saddle_without_tunnelling": {"enthalpy_at_298_K_kJ_per_mol": {"ωB97M-V": -26.3, "PBE0-D3(BJ)": -32.6, "r²SCAN-D4": -31.3, "ωB97M(2)": -26.5, "CCSD(T)": -33.3}, "agreement": "The 5 values agree on its sign. They span 7 kJ/mol, or 26% of ωB97M-V's.", "its_parts_kJ_per_mol": {"ωB97M-V electronic energy": -19.6, "spin–orbit shift": 0.0, "PBE0-D3(BJ) zero-point energy": -1.6, "heating to 298 K": -5.1}, "PBE0-D3(BJ)_entropy_at_298_K_J_per_mol_K": -170, "ωB97M-V_Gibbs_energy_at_1_bar_kJ_per_mol": {"298 K": 24, "500 K": 59, "700 K": 94}, "D3(BJ)_dispersion's_part_of_PBE0's_value_kJ_per_mol": -12.3}, "saddle_in_PBE0-D3(BJ)": {"imaginary_wavenumber_cm⁻¹": 573, "breaking": [{"bond": "N–H", "length_Å": 1.46, "order": 0.34}, {"bond": "Sc–O", "length_Å": 2.14, "order": 0.37}], "forming": [{"bond": "O–H", "length_Å": 1.113, "order": 0.49}, {"bond": "Sc–N", "length_Å": 2.142, "order": 0.55}], "moving_hydrogen's_intrinsic_charge_e": 0.34, "centre's_intrinsic_charge_e": 1.4, "atoms_Å": "Sc 0.000 0.000 0.000; C 2.225 -2.050 2.631; C 0.719 -1.930 2.508; O 0.356 -1.038 1.512; H 2.496 -2.748 3.427; H 2.667 -1.078 2.860; H 2.658 -2.411 1.696; H 0.289 -2.919 2.300; H 0.299 -1.600 3.468; C 2.998 1.544 -1.642; C 1.814 2.393 -1.249; O 1.136 1.807 -0.156; H 3.540 2.001 -2.472; H 3.686 1.433 -0.802; H 2.671 0.551 -1.956; H 1.130 2.502 -2.100; H 2.144 3.397 -0.961; C 0.321 -0.743 -4.039; C -0.251 -1.511 -2.865; O -0.164 -0.784 -1.688; H 1.378 -0.521 -3.876; H -0.209 0.202 -4.171; H 0.232 -1.320 -4.962; H 0.281 -2.466 -2.757; H -1.302 -1.759 -3.069; N -1.284 1.694 0.270; H 0.083 2.131 -0.003; H -1.645 1.985 1.168; H -1.965 1.967 -0.426"}}, "rates": {"method": "Transition-state theory for this one path, with no tunnelling or recrossing, for a free precursor molecule in 100 Pa of the co-reactant. It's capped where the step or its reverse would outrun the collisions of hard spheres 5 Å across. Where the two bind by over about 90 kJ/mol, most of the precursor can be held as their complex, and reacts more slowly than this. It's the forward rate alone, in the high-pressure limit, so a small molecule at a reactor's pressure can be far slower, and a surface far faster. The rates aren't checked against measurements, and an error of 10 kJ/mol changes one 8-fold at 300 °C. The methods share their entropies, whose error can be tenfold too, and isn't in the spread.", "200 °C": {"log10_of_the_rate_per_s": {"ωB97M-V": -1.1, "PBE0-D3(BJ)": -1.1, "r²SCAN-D4": -1.5, "ωB97M(2)": -1.6, "CCSD(T)": -1.7}, "spread_across_methods_in_powers_of_ten": 0.6, "in_ωB97M-V": {"set_by": "the products' parting", "ΔH_kJ_per_mol": 72, "log10_of_the_prefactor_of_exp(−ΔH/RT)_per_s": 6.9}}, "300 °C": {"log10_of_the_rate_per_s": {"ωB97M-V": 0.4, "PBE0-D3(BJ)": 0.3, "r²SCAN-D4": 0.0, "ωB97M(2)": 0.0, "CCSD(T)": -0.1}, "spread_across_methods_in_powers_of_ten": 0.5, "in_ωB97M-V": {"set_by": "the products' parting", "ΔH_kJ_per_mol": 72, "log10_of_the_prefactor_of_exp(−ΔH/RT)_per_s": 6.9}}, "400 °C": {"log10_of_the_rate_per_s": {"ωB97M-V": 1.4, "PBE0-D3(BJ)": 1.3, "r²SCAN-D4": 1.1, "ωB97M(2)": 1.0, "CCSD(T)": 1.0}, "spread_across_methods_in_powers_of_ten": 0.4, "in_ωB97M-V": {"set_by": "the products' parting", "ΔH_kJ_per_mol": 73, "log10_of_the_prefactor_of_exp(−ΔH/RT)_per_s": 7.0}}}, "species": [{"species": "Sc(OEt)3", "name": "triethoxoscandium", "formula": "C6H15O3Sc", "spin": "singlet", "starts_relaxed": {"by the learned potential": 48, "by DFT, until clearly higher": 3}, "in_PBE0-D3(BJ)": {"bonds_to_the_centre": [{"ligand": "OEt", "count": 3, "distances_Å": {"Sc–O": 1.873}, "bond_order": 0.89, "relaxed_force_constant_N_per_m": 343, "ligand's_intrinsic_charge_e": -0.47}], "angles_degrees": {"O–Sc–O": [120]}, "centre's_charge_e": {"intrinsic": 1.42, "Bader": 2.1}, "dipole_moment_D": 0.18, "highest_filled_level_eV": -7.16, "orbital_gap_eV": 5.85, "zero_point_energy_kJ_per_mol": 549.8, "entropy_at_298_K_J_per_mol_K": 547, "strongest_harmonic_infrared_bands_[cm⁻¹,km/mol]": [[589, 374], [938, 134], [1206, 1587], [2989, 310], [3122, 218]], "atoms_Å": "Sc 0.000 0.000 0.000; C 1.362 -1.566 3.470; C -0.042 -1.469 2.908; O -0.057 -0.845 1.670; H 1.356 -2.053 4.447; H 1.798 -0.571 3.583; H 2.003 -2.146 2.802; H -0.474 -2.476 2.823; H -0.677 -0.912 3.609; C 2.281 2.844 -1.710; C 1.504 2.858 -0.409; O 0.850 1.656 -0.188; H 2.782 3.800 -1.873; H 3.040 2.058 -1.694; H 1.612 2.655 -2.552; H 0.772 3.676 -0.430; H 2.186 3.069 0.426; C -0.832 -0.519 -3.886; C -1.251 -1.344 -2.687; O -0.752 -0.828 -1.501; H 0.256 -0.490 -3.970; H -1.193 0.507 -3.790; H -1.237 -0.941 -4.809; H -0.905 -2.379 -2.812; H -2.348 -1.388 -2.635"}}, {"species": "NH3", "name": "ammonia", "formula": "H3N", "smiles": "N", "spin": "singlet"}, {"species": "Sc(NH2)(OEt)2", "name": "amidodiethoxoscandium", "formula": "C4H12NO2Sc", "spin": "singlet", "starts_relaxed": {"by the learned potential": 40, "by DFT, until clearly higher": 3}, "in_PBE0-D3(BJ)": {"bonds_to_the_centre": [{"ligand": "NH2", "count": 1, "distances_Å": {"Sc–N": 1.997}, "bond_order": 0.94, "relaxed_force_constant_N_per_m": 265, "ligand's_intrinsic_charge_e": -0.47}, {"ligand": "OEt", "count": 2, "distances_Å": {"Sc–O": 1.871}, "bond_order": 0.9, "relaxed_force_constant_N_per_m": 333, "ligand's_intrinsic_charge_e": -0.47}], "angles_degrees": {"N–Sc–O": [118], "O–Sc–O": [124]}, "centre's_charge_e": {"intrinsic": 1.41, "Bader": 2.07}, "dipole_moment_D": 0.7, "highest_filled_level_eV": -6.7, "orbital_gap_eV": 5.47, "zero_point_energy_kJ_per_mol": 431.4, "entropy_at_298_K_J_per_mol_K": 466, "strongest_harmonic_infrared_bands_[cm⁻¹,km/mol]": [[602, 185], [646, 262], [1200, 585], [1233, 330], [2993, 198]], "atoms_Å": "Sc 0.000 0.000 0.000; N -1.679 -0.494 -0.961; H -1.902 -0.290 -1.927; H -2.468 -0.996 -0.576; C 3.382 1.952 -0.254; C 2.434 1.625 -1.390; O 1.312 0.936 -0.951; H 2.885 2.576 0.492; H 3.719 1.038 0.240; H 4.259 2.489 -0.620; H 2.123 2.552 -1.889; H 2.959 1.026 -2.146; C 2.013 -0.364 3.333; C 0.564 -0.744 3.102; O 0.164 -0.502 1.796; H 2.307 -0.559 4.366; H 2.170 0.696 3.124; H 2.669 -0.940 2.676; H -0.078 -0.180 3.792; H 0.419 -1.806 3.339"}}, {"species": "EtOH", "name": "ethanol", "formula": "C2H6O", "smiles": "CCO", "spin": "singlet"}], "run_times": ["search over shapes, conformers and spins, with the learned potential OrbMol-v2, 4 runs (4 to 25 atoms): 11 to 222 s each on 4 vCPUs (AMD EPYC).", "PBE0-D3(BJ) relaxations and vibrations, in the DFT code, 2 runs (20 to 25 atoms): 453 to 492 s each on 8 vCPUs (AMD EPYC).", "single points in four functionals, with PBE0's charges and bond orders, in the DFT code, 2 runs (20 to 25 atoms): 154 to 225 s each on 8 vCPUs (AMD EPYC).", "PBE0-D3(BJ) relaxations and vibrations, in the DFT code, 2 runs (4 to 9 atoms): 7 to 13 s each on 4 vCPUs (AMD EPYC).", "single points in four functionals, with PBE0's charges and bond orders, in the DFT code, 2 runs (4 to 9 atoms): 15 to 28 s each on 4 vCPUs (AMD EPYC).", "CCSD(T) in a triple-zeta basis, and MP2 in a quadruple-zeta one, in the DFT code (25 atoms): 36 s on one H100.", "CCSD(T) in a triple-zeta basis, and MP2 in a quadruple-zeta one, in the DFT code (4 atoms): 3 s on 4 vCPUs (AMD EPYC).", "CCSD(T) in a triple-zeta basis, and MP2 in a quadruple-zeta one, in the DFT code (20 atoms): 675 s on 16 vCPUs (AMD EPYC).", "CCSD(T) in a triple-zeta basis, and MP2 in a quadruple-zeta one, in the DFT code (9 atoms): 7 s on 8 vCPUs (AMD EPYC).", "search for the saddle point, with the learned potential OrbMol-v2 (29 atoms): 1,193 s on 4 vCPUs (AMD EPYC).", "PBE0-D3(BJ) saddle search and vibrations, in the DFT code (29 atoms): 201 s on 16 vCPUs (AMD EPYC).", "single points in four functionals, with PBE0's charges and bond orders, in the DFT code (29 atoms): 166 s on 16 vCPUs (AMD EPYC).", "CCSD(T) in a triple-zeta basis, and MP2 in a quadruple-zeta one, in the DFT code (29 atoms): 33 s on one H200."]}